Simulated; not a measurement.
{"formula": "W7Mo", "space_group": "R-3m", "property": "optical response and colour of a metal", "method": {"name": "r²SCAN", "program": "dft", "known_error": "In our tests on 21 metals, its reflectance near 633 nm missed the measured one by 4 percentage points in the median, but by 19 to 28 in copper, TiN and AuAl₂, and in an earlier test by 38 in VN."}, "notes": ["The spectrum is that of independent particles, without local fields or spin–orbit coupling. The free electrons' damping isn't calculated, but taken as 0.1 eV. The transitions between bands are smeared by 0.1 eV, and their lifetimes, which would smooth peaks and dips, are left out.", "A reflectance is a flat surface's at normal incidence, and the colour is that of its mirror reflection in daylight. They and ε are means over polarisations. The film is free-standing and has that mean ε, and the sunlight is AM1.5G. The sphere is far smaller than the wavelength, and a value for a range is a mean over photon energy.", "The lowest plasmon is taken as the first energy at which ε₁ rises through zero with an ε₂ under 2, or under 5 if that zero is sharp. The strongest peak of energy loss can lie far higher. Over 8 eV ε₁ often grazes zero, so the plasmon can be many eV wide, and another zero could have counted. Its energy hasn't been tested against measurement."], "structure": {"cell": {"a": 8.956, "c": 10.97}, "sites": [["W", "6c", 0, 0, 0.1251], ["W", "18h", 0.1666, 0.8334, 0.4583], ["W", "18h", 0.1666, 0.8334, 0.7083], ["Mo", "6c", 0, 0, 0.3751]], "relaxed_in": "r²SCAN", "starting_structure": "a calculated one from the Alexandria database"}, "values": {"unscreened_plasma_energy_of_free_electrons_eV": 7.15, "polarisation_of_plasmon_and_onset": "none, as they are those of the mean ε", "lowest_plasmon_eV": 10.4, "interband_onset_eV": null, "reflectance_percent": {"450 nm": 52, "550 nm": 56, "633 nm": 55, "650 nm": 54}, "permittivity_at_633_nm": {"ε1": 6.5, "ε2": 26}, "interband_ε2": {"0.5 eV": 18, "0.75 eV": 27, "1 eV": 20, "1.25 eV": 17, "1.5 eV": 19, "2 eV": 26, "3 eV": 20, "5 eV": 22}, "colour_CIELAB": {"L*": 80, "a*": -2, "b*": 3, "C*": 4}, "sunlight_absorbed_by_an_opaque_piece_percent": 38, "daylight_through_a_10_nm_film_percent": 16, "width_of_hyperbolic_range_eV": 0.0, "absorption_of_a_small_sphere_in_water_um2_per_um3": {"400 to 700 nm": 10, "700 to 1350 nm": 5.5}, "mean_interband_ε2_from_800_to_2500_nm": 21}, "ground_state": {"method": "r²SCAN", "program": "dft", "energy_above_hull_meV_per_atom": 0, "magnetic_order": "none"}, "notes_on_the_results": {"notes": ["The free electrons' plasma energy is 7.15 eV (7.1 across c and 7.2 along c). The mean ε₁ first rises through zero at 1.47 eV, but with an ε₂ of 20 that is too damped to count as a plasmon. The lowest zero that is sharp, or has little loss, is the plasmon at 10.40 eV.", "Up to 8 eV, the mean ε₂ of the transitions between bands has local peaks of 27 at 2.1 eV and 28 at 5.5 eV. It is already over 1 at 0.3 eV, the lowest energy that is looked at, so no onset is given. A clear window, in which it stays under 1 just above the plasmon, is looked for only where the plasmon lies under 5 eV.", "The absorption of a small sphere of it in water has no strong, clear peak between 0.5 and 5 eV, but rises to 22 μm² per μm³ by 5 eV. The sphere's plasmon needs ε₁ near −3.5 and a small ε₂."]}, "run_times": {"this_property": ["r²SCAN single point with independent-particle optics (16 atoms, 256 k-points, 157 empty bands): 2.3 h on 16 vCPUs (AMD EPYC)."]}}